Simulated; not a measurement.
{"material": "amorphous Hf₅₈Al₄₂ oxynitride with 39% N", "family": "amorphous high-κ oxides", "design": {"base": "Al", "second": "Hf", "second_percent": 58, "third": null, "third_percent": 0, "fourth": null, "fourth_percent": 0, "nitrogen": 39}, "nominal_atomic_percent": {"Al": 16.81, "Hf": 23.22, "N": 23.39, "O": 36.58}, "method": "One cell of this glass, which learned potentials quenched from the melt and DFT then relaxed. One cell's values scatter about the glass's. Springs kept the hot anions from pairing. So fast a quench leaves more disorder than a real glass has, and the composition may really crystallise or unmix. VASP then calculated the cells in r²SCAN+rVV10 at one k-point, without spin. A cell counts as relaxed if no force is over 0.15 eV/Å. A learned potential proposes how the ions follow a strain or a field, and directions in which it slides are pinned. That can leave one cell's modulus a fifth too high. The moduli are Voigt's averages, an upper bound. Neighbours are counted within 1.32 times the cation's usual distance to its three nearest anions, and their means are over the cations. The mean bond length averages each kind of bond's median. The formation energy is from the elements' crystals and molecules, whose runs had their own cutoff and k-meshes, with no correction. The electrons' responses are plain r²SCAN's. The spectrum is of independent electrons on a finer mesh, with the empty bands raised by HSE06's shift. Tauc's line is fitted where α is 30,000 to 200,000 per cm, and no gap is given where it ends well below the cells' lowest transitions. The index is at 633 nm, from ε∞ in a finite field, with that spectrum's dispersion.", "check_against_measurements": {"summary": "Against measurements on dense films and bulk glasses of oxides and oxynitrides, this method's mean error, and its root-mean-square error in a change, were: density 1% low and 5% (45 cases); Young's modulus 18% low and 21% (29 cases); index 1% high and 3% (34 cases); dielectric constant κ 3% low and 37% (76 cases); Tauc gap 13% low and 23% (31 cases, and 1 with no value). Over amorphous materials of all sorts, they were 1% high and 2% for 50 bond lengths, and 1% high and 13% for 53 coordination numbers. No formation energy or thermal conductivity was compared.", "properties": {"density": {"bar": "met", "least_change_taken_as_resolved": "12%"}, "Young's modulus": {"bar": "missed, with an error in a change of 21% (23% among films), against a bar of 11% and 64% for predicting no change", "least_change_taken_as_resolved": "26%"}, "refractive index": {"bar": "missed, with an error in a change of 4.1% among films, against a bar of 3.5% and 19% for predicting no change", "least_change_taken_as_resolved": "7%"}, "dielectric constant κ": {"bar": "missed, with an error in a change of 37% (45% among films), against a bar of 15% and 90% for predicting no change", "least_change_taken_as_resolved": "57%"}, "Tauc gap": {"bar": "missed, with an error in a change of 23%, against a bar of 9% and 39% for predicting no change", "least_change_taken_as_resolved": "26%"}, "mean bond length": {"bar": "missed, with an error in a change of 2.7% among films, against a bar of 2% and 22% for predicting no change", "least_change_taken_as_resolved": "4%"}, "mean coordination number": {"bar": "missed, with an error in a change of 13% (15% among films), against a bar of 10% and 69% for predicting no change", "least_change_taken_as_resolved": "17%"}}}, "atoms_in_the_cell": {"Al": 16, "Hf": 24, "N": 24, "O": 36}, "density_g_per_cm3": 7.541, "youngs_modulus_gpa": 157.756, "mean_coordination": 5.15, "mean_bond_length_angstrom": 2.033, "formation_energy_ev_per_atom": -2.677, "bulk_modulus_gpa": 132.763, "shear_modulus_gpa": 60.584, "failures": [], "structure_from_the_learned_potential": {"cubic_cell_side_angstrom": 10.763, "positions_angstrom": {"Al": [[0.318, 4.061, 0.501], [9.408, 9.679, 10.192], [0.266, 9.519, 7.526], [10.392, 8.414, 1.949], [8.625, 5.846, 0.007], [6.456, 3.642, 6.334], [8.489, 3.272, 1.274], [3.528, 3.364, 1.962], [1.377, 0.385, 9.278], [4.611, 3.626, 8.123], [4.159, 0.525, 2.413], [2.323, 3.702, 9.599], [7.595, 2.988, 9.323], [5.24, 5.166, 4.251], [4.993, 2.059, 10.574], [1.041, 1.557, 5.512]], "Hf": [[2.751, 4.763, 6.209], [6.88, 0.232, 8.269], [8.236, 6.038, 7.251], [9.059, 9.069, 4.621], [7.976, 6.129, 3.886], [3.722, 6.789, 9.081], [0.278, 6.721, 9.565], [7.018, 0.138, 0.72], [0.241, 6.571, 4.814], [2.153, 6.213, 1.628], [6.484, 7.878, 9.833], [3.466, 9.76, 6.506], [6.607, 2.456, 3.472], [10.34, 3.034, 8.458], [5.289, 8.194, 3.01], [3.073, 8.903, 0.483], [5.487, 7.345, 6.043], [6.071, 5.227, 1.09], [0.213, 3.63, 3.688], [1.76, 9.594, 3.733], [6.299, 10.305, 5.062], [9.529, 0.878, 2.694], [8.927, 1.201, 5.917], [3.722, 2.156, 4.753]], "N": [[1.921, 3.176, 5.068], [4.559, 3.239, 6.323], [0.6, 4.584, 9.409], [6.532, 1.535, 9.846], [10.276, 3.028, 1.823], [4.628, 8.596, 9.97], [8.161, 0.079, 4.08], [7.36, 2.442, 5.34], [5.248, 0.891, 3.834], [7.6, 9.641, 9.658], [3.245, 4.874, 8.259], [6.027, 6.269, 3.01], [4.534, 8.921, 4.903], [10.626, 9.922, 3.093], [10.342, 1.815, 4.395], [2.166, 7.126, 10.374], [2.245, 4.208, 0.84], [7.666, 1.734, 1.878], [7.611, 4.324, 0.005], [9.478, 7.463, 3.259], [6.968, 8.263, 4.681], [4.683, 3.648, 3.477], [2.428, 0.331, 5.13], [6.706, 5.424, 5.643]], "O": [[2.962, 1.809, 2.561], [5.256, 5.988, 10.118], [3.876, 7.096, 1.842], [3.466, 9.666, 2.433], [9.084, 10.556, 0.903], [3.875, 2.627, 9.378], [2.049, 10.415, 10.67], [8.238, 1.71, 7.888], [1.407, 8.096, 2.041], [10.478, 10.425, 9.013], [9.66, 4.907, 4.405], [7.37, 6.912, 0.647], [4.038, 6.019, 5.233], [0.326, 7.866, 8.006], [10.161, 8.248, 0.154], [3.869, 7.847, 7.312], [6.287, 9.363, 1.81], [9.01, 4.277, 7.537], [7.734, 10.295, 6.56], [6.57, 7.272, 7.827], [5.175, 10.701, 6.995], [9.278, 2.641, 10.049], [4.852, 0.655, 0.838], [10.269, 5.699, 0.722], [9.211, 7.092, 5.877], [6.4, 3.822, 8.151], [10.229, 9.989, 6.049], [4.964, 3.461, 0.886], [0.999, 5.603, 6.325], [1.451, 8.184, 5.021], [7.599, 4.316, 2.642], [1.915, 10.238, 7.801], [0.022, 1.735, 6.946], [1.32, 5.525, 3.37], [8.878, 6.535, 9.157], [1.361, 2.131, 9.29]]}}, "structure_relaxed_by_dft": {"cubic_cell_side_angstrom": 10.741, "positions_angstrom": {"Al": [[0.379, 4.084, 0.542], [9.393, 9.647, 10.167], [0.274, 9.525, 7.51], [10.36, 8.412, 1.948], [8.678, 5.844, 0.052], [6.393, 3.645, 6.303], [8.565, 3.097, 1.027], [3.547, 3.361, 1.933], [1.375, 0.372, 9.302], [4.534, 3.579, 8.084], [4.158, 0.521, 2.373], [2.307, 3.701, 9.591], [7.593, 3.046, 9.187], [5.212, 5.176, 4.217], [4.99, 2.035, 10.515], [1.042, 1.575, 5.49]], "Hf": [[2.722, 4.758, 6.178], [6.882, 0.231, 8.237], [8.184, 6.018, 7.287], [9.028, 9.055, 4.646], [7.941, 6.12, 3.887], [3.761, 6.764, 9.072], [0.305, 6.721, 9.525], [7.008, 0.131, 0.687], [0.213, 6.565, 4.837], [2.113, 6.22, 1.634], [6.508, 7.833, 9.869], [3.464, 9.75, 6.519], [6.622, 2.504, 3.413], [10.308, 2.962, 8.511], [5.269, 8.198, 3.003], [3.097, 8.88, 0.492], [5.457, 7.324, 6.039], [6.116, 5.174, 1.116], [0.188, 3.643, 3.667], [1.762, 9.575, 3.737], [6.273, 10.32, 5.047], [9.519, 0.857, 2.689], [8.908, 1.23, 5.887], [3.716, 2.15, 4.716]], "N": [[1.921, 3.183, 5.019], [4.502, 3.256, 6.277], [0.569, 4.551, 9.414], [6.54, 1.547, 9.786], [10.274, 3.027, 1.801], [4.633, 8.565, 9.921], [8.152, 0.093, 4.071], [7.318, 2.454, 5.312], [5.259, 0.898, 3.779], [7.596, 9.617, 9.626], [3.201, 4.856, 8.245], [5.991, 6.28, 2.992], [4.515, 8.935, 4.913], [10.609, 9.89, 3.113], [10.326, 1.819, 4.368], [2.194, 7.11, 10.347], [2.276, 4.22, 0.835], [7.663, 1.713, 1.831], [7.658, 4.323, 10.715], [9.488, 7.444, 3.294], [6.938, 8.257, 4.652], [4.671, 3.661, 3.44], [2.42, 0.339, 5.136], [6.676, 5.428, 5.639]], "O": [[2.972, 1.808, 2.533], [5.291, 5.971, 10.128], [3.834, 7.101, 1.857], [3.479, 9.64, 2.451], [9.077, 10.483, 0.921], [3.83, 2.59, 9.355], [2.041, 10.392, 10.698], [8.242, 1.698, 7.845], [1.401, 8.105, 2.026], [10.454, 10.42, 8.997], [9.602, 4.893, 4.419], [7.411, 6.875, 0.708], [4.018, 6.018, 5.221], [0.334, 7.864, 7.964], [10.172, 8.225, 0.136], [3.857, 7.832, 7.292], [6.269, 9.297, 1.73], [8.828, 4.218, 7.78], [7.735, 10.27, 6.523], [6.542, 7.224, 7.835], [5.17, 10.727, 6.967], [9.2, 2.5, 10.073], [4.85, 0.625, 0.795], [10.349, 5.738, 0.746], [9.157, 7.071, 5.908], [6.3, 3.8, 8.11], [10.222, 10.01, 6.041], [4.996, 3.425, 0.863], [0.945, 5.544, 6.341], [1.439, 8.166, 5.033], [7.533, 4.331, 2.654], [1.917, 10.238, 7.814], [0.026, 1.808, 6.915], [1.305, 5.52, 3.397], [8.862, 6.562, 9.168], [1.333, 2.115, 9.326]]}}, "run_times": ["melt and quench on the learned potential PET-MAD-S 1.6 (with VASP's single points, to correct its pressure), 6 runs (97 to 100 atoms): 6,297 to 9,077 s each on 4 vCPUs (AMD EPYC).", "r²SCAN+rVV10 relaxation in VASP, 6 runs (97 to 100 atoms): 225 to 751 s each on 16 vCPUs (AMD EPYC, Intel Xeon).", "r²SCAN response to a field in VASP, 4 runs (97 to 100 atoms): 1,240 to 1,977 s each on 16 vCPUs (AMD EPYC).", "r²SCAN+rVV10 force constants in VASP, 4 runs (97 to 100 atoms): 573 to 1,287 s each on 16 vCPUs (AMD EPYC, Intel Xeon).", "r²SCAN+rVV10 elastic constants in VASP, 6 runs (97 to 100 atoms): 691 to 1,427 s each on 16 vCPUs (AMD EPYC, Intel Xeon).", "HSE06 levels in VASP, 4 runs (97 to 100 atoms): 162 to 245 s each on 16 vCPUs (AMD EPYC, Intel Xeon).", "r²SCAN optical spectrum in VASP, 4 runs (97 to 100 atoms): 627 to 848 s each on 16 vCPUs (AMD EPYC)."]}